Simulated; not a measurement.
{"material": "amorphous SiO₂/largely crystalline HfO₂ with an oxide layer of 50% Eu and 50% Rb", "family": "dipole layers between amorphous silica and largely crystalline hafnia", "design": {"dopant": "Eu", "codopant": "Rb", "share": 50}, "added_cations_1e14_per_cm2": {"Eu": 3.63, "Rb": 3.63}, "method": "Learned potentials made this structure. NEP89 quenched the two films, and PET-MAD relaxed them, and then, with every mass set to 25 u, melted the middle of the stack at 5000 K, held it at 3200 K for 4.5 ps, cooled it to 1400 K in 9 ps and then to 100 K, and relaxed it. r²SCAN in VASP at 420 eV (PAW, Γ point, dipole correction) then relaxed it for up to 12 steps, towards 0.12 eV/Å. Atoms tagged 0 stayed where the potentials put them, and those tagged 2 moved as one body. A threshold shift is the vacuum step of a blank, which is the same stack with a layer of HfO₂, less this stack's. The learned potential is poor for open 4f shells, so it melted Y in place of Eu, and only the DFT relaxation tells the two apart. There Eu is trivalent, with its 4f electrons held in the core, so their levels are left out of the gap. Our DFT code has no PAW file of Eu, Gd or Yb with 4f in the core, so VASP calculated these cells. The undoped ones are our DFT code's.", "check_against_measurements": "This method missed its check: for six elements, differences between mean shifts were 0.32 V off, where 0.25 was allowed and predicting no change gives 0.44. That supports a large change's direction, and not its size. The other quantities are unchecked. No measured shift was compared for Eu. No measured shift was compared for Rb.", "limits": "There is no silicon channel, gate metal or fixed charge, and the layer was put at the interface by hand. The potentials have no explicit long-range electrostatics. PET-MAD's energies favour large dipoles more than r²SCAN's do, so it probably exaggerates differences between layers. The slab's free faces can set its gap. The melt's height is fixed by an assumed volume for each oxide, which the added thickness mostly repeats.", "note": "This is one small glass. Its step scatters from glass to glass by 0.6 to 1.2 V, depending on the layer, so only the mean of many is a prediction. A state's shares are of its weight inside VASP's PAW spheres, and another division would give other shares.", "zero_of_the_shifts": "The blank only adds HfO₂ to HfO₂, which should shift nothing, yet its vacuum step lies 0.26 ± 0.05 V from that of the stack with no layer, for an unknown cause. So the zero of these shifts is unsure by about that much, and those from the blank were mostly more negative than the measured ones.", "threshold_shift_of_all_cells_V": {"mean": -1.35, "standard_error": 0.097, "cells": 124, "mean_from_the_stack_with_no_layer": -1.085}, "r2SCAN": {"vacuum_step_hafnia_less_silica_eV": 0.419, "slab_gap_eV": 3.579, "highest_filled_state_shares": {"Si": 0.0, "O": 0.92, "Hf": 0.06, "Eu": 0.02, "Rb": 0.0}, "lowest_empty_state_shares": {"Si": 0.27, "O": 0.53, "Hf": 0.06, "Eu": 0.08, "Rb": 0.06}, "threshold_shift_V": -1.898, "largest_force_left_eV_per_angstrom": 0.279, "dopants": {"Eu": {"effective_coordination_number": 5.54, "oxygen_bond_angstrom": 2.309, "share_of_its_oxygens_on_Si": 0.33, "share_of_its_oxygens_on_Hf": 0.78}, "Rb": {"effective_coordination_number": 5.86, "oxygen_bond_angstrom": 2.967, "share_of_its_oxygens_on_Si": 0.73, "share_of_its_oxygens_on_Hf": 0.5}}, "Si_O_Si_bridges": 43, "oxygens_on_one_Si": 10, "O_O_bonds": 0}, "structure_from_the_learned_potentials": {"cell_angstrom": [10.5, 10.5, 29.0], "elements": "Si O Si O O O O O O Si O O Si O O O Si O O O Si O O O Si O O O O O Si O Si Si Si Si Si Si O O O O O Si Si O O O Si O O Si O Si Si O O Si O Si O O O O Si O O O O O Si O O Hf O O O O O O O O Hf Hf O Hf O O Hf O O O O O O O O O Hf Hf Hf Hf Hf Hf Hf O Hf O O O O O Hf Hf Hf Hf O O O Hf O O O Hf O O O Hf O O O O O Hf Hf O O O O Hf O Hf O O Eu Rb O O Eu O Rb O Rb O O Rb O Eu O Eu", "tags": "0010100110000100011111110000010100001110001101101101011001100100011011102112212211121121212121122212121112211112112122112222112222121221121212211111111111111111", "positions_angstrom": [[4.132, 8.754, 5.721], [2.688, 8.373, 5.019], [10.493, 9.936, 16.184], [7.721, 10.191, 6.082], [2.418, 1.229, 13.441], [3.812, 10.216, 6.329], [1.936, 1.716, 5.839], [5.327, 1.156, 9.404], [1.693, 9.571, 11.822], [5.612, 3.394, 6.433], [0.353, 2.418, 7.929], [10.269, 0.332, 6.435], [8.254, 7.881, 8.256], [9.547, 3.016, 10.047], [8.756, 3.938, 7.691], [3.432, 5.638, 8.139], [9.342, 2.672, 8.522], [2.967, 0.93, 10.786], [1.857, 6.876, 11.992], [4.013, 8.375, 12.413], [2.702, 8.25, 11.529], [4.114, 3.119, 10.002], [0.238, 2.363, 14.697], [1.347, 6.057, 9.588], [0.407, 1.832, 6.391], [3.043, 1.366, 8.109], [9.001, 9.326, 8.239], [4.945, 4.82, 6.009], [0.233, 7.231, 5.34], [9.878, 6.817, 11.302], [9.237, 6.753, 5.779], [3.062, 7.931, 9.918], [8.638, 3.799, 6.064], [2.546, 6.866, 8.764], [3.883, 5.871, 6.584], [1.753, 7.31, 5.866], [0.766, 6.018, 11.098], [1.92, 0.707, 11.988], [7.219, 1.063, 16.454], [9.83, 2.774, 5.564], [2.514, 5.866, 5.689], [5.71, 3.415, 8.037], [8.993, 9.633, 15.638], [1.466, 1.351, 14.867], [7.04, 8.724, 5.863], [8.93, 3.11, 12.398], [0.868, 10.303, 14.848], [8.46, 1.379, 8.045], [5.669, 2.77, 9.504], [6.778, 3.063, 10.617], [4.424, 7.41, 6.609], [8.246, 6.824, 11.171], [5.634, 8.903, 5.059], [7.535, 3.797, 11.87], [10.281, 3.047, 11.486], [9.16, 6.843, 7.402], [8.917, 5.226, 5.351], [3.724, 1.554, 9.548], [7.899, 7.315, 9.68], [3.354, 1.25, 6.54], [6.888, 8.104, 7.384], [0.668, 4.434, 11.594], [7.098, 3.296, 5.768], [4.581, 2.198, 6.029], [8.854, 0.055, 7.195], [0.588, 1.639, 11.667], [6.831, 10.178, 14.22], [1.863, 7.658, 7.486], [7.805, 5.282, 11.309], [6.632, 3.946, 13.185], [7.381, 10.1, 15.765], [8.114, 7.74, 5.116], [9.123, 1.432, 23.927], [6.77, 1.362, 18.565], [8.057, 4.982, 20.262], [6.314, 1.43, 23.977], [9.124, 4.934, 23.924], [7.982, 8.337, 20.327], [1.384, 3.181, 22.165], [3.879, 8.431, 23.928], [5.242, 8.435, 20.034], [0.356, 3.122, 18.237], [1.584, 8.299, 18.687], [10.418, 10.179, 23.553], [8.264, 2.977, 18.296], [4.221, 3.161, 19.797], [3.874, 1.437, 23.923], [5.536, 6.731, 18.178], [7.751, 1.432, 22.454], [5.258, 4.893, 20.018], [3.915, 6.68, 21.968], [2.571, 10.09, 18.351], [9.13, 8.433, 23.927], [5.573, 6.482, 14.421], [8.196, 6.85, 18.168], [3.871, 4.934, 23.928], [6.313, 4.93, 23.978], [3.909, 3.188, 21.968], [7.205, 5.432, 14.523], [5.168, 6.681, 23.554], [6.648, 8.454, 18.499], [2.502, 4.932, 22.452], [9.494, 3.064, 19.874], [9.319, 6.664, 19.891], [4.21, 6.62, 19.798], [6.634, 3.182, 22.164], [10.421, 6.681, 23.549], [0.109, 1.277, 19.854], [8.046, 10.092, 18.446], [8.021, 1.442, 20.337], [0.037, 8.637, 19.897], [9.16, 3.18, 21.97], [1.431, 4.902, 18.58], [1.698, 1.518, 18.319], [7.751, 4.932, 22.453], [4.132, 10.206, 19.825], [9.163, 10.18, 21.97], [1.064, 4.932, 23.975], [8.708, 6.594, 14.434], [9.317, 10.221, 19.926], [1.064, 1.43, 23.981], [6.32, 8.433, 23.979], [6.637, 10.18, 22.162], [5.163, 3.182, 23.551], [6.678, 8.77, 16.393], [5.314, 1.411, 20.118], [6.639, 6.683, 22.167], [5.171, 10.18, 23.552], [1.387, 10.182, 22.165], [3.914, 10.178, 21.971], [0.294, 6.668, 18.474], [9.164, 6.683, 21.967], [5.589, 3.006, 18.165], [2.506, 8.432, 22.454], [2.5, 1.432, 22.454], [2.78, 1.449, 20.188], [2.781, 6.657, 18.265], [1.39, 6.683, 22.16], [0.041, 4.833, 20.061], [10.414, 3.18, 23.554], [0.345, 5.013, 16.535], [7.755, 8.432, 22.455], [1.07, 8.43, 23.977], [2.76, 8.375, 20.332], [9.615, 6.762, 16.456], [3.202, 7.158, 15.65], [2.328, 1.601, 16.195], [2.84, 3.282, 18.297], [5.926, 8.392, 13.493], [5.467, 10.228, 18.279], [4.051, 4.915, 12.189], [7.46, 7.783, 12.156], [9.357, 9.767, 12.779], [2.722, 4.973, 20.281], [0.608, 8.529, 16.727], [4.904, 2.176, 15.49], [0.038, 0.609, 17.273], [9.617, 3.171, 16.417], [7.76, 4.639, 16.207], [6.805, 4.885, 18.395]]}, "structure_after_r2SCAN": {"cell_angstrom": [10.5, 10.5, 29.0], "elements": "Si O Si O O O O O O Si O O Si O O O Si O O O Si O O O Si O O O O O Si O Si Si Si Si Si Si O O O O O Si Si O O O Si O O Si O Si Si O O Si O Si O O O O Si O O O O O Si O O Hf O O O O O O O O Hf Hf O Hf O O Hf O O O O O O O O O Hf Hf Hf Hf Hf Hf Hf O Hf O O O O O Hf Hf Hf Hf O O O Hf O O O Hf O O O Hf O O O O O Hf Hf O O O O Hf O Hf O O Eu Rb O O Eu O Rb O Rb O O Rb O Eu O Eu", "tags": "0010100110000100011111110000010100001110001101101101011001100100011011102112212211121121212121122212121112211112112122112222112222121221121212211111111111111111", "positions_angstrom": [[4.132, 8.754, 5.721], [2.688, 8.373, 5.019], [10.094, 9.436, 16.109], [7.721, 10.191, 6.082], [2.145, 0.914, 13.496], [3.812, 10.216, 6.329], [1.936, 1.716, 5.839], [5.286, 1.114, 9.409], [1.7, 9.416, 11.701], [5.612, 3.394, 6.433], [0.353, 2.418, 7.929], [10.269, 0.332, 6.435], [8.254, 7.881, 8.256], [9.534, 3.003, 10.035], [8.756, 3.938, 7.691], [3.432, 5.638, 8.139], [9.342, 2.672, 8.522], [2.903, 0.962, 10.836], [1.87, 6.73, 11.949], [4.04, 8.194, 12.446], [2.743, 8.101, 11.548], [4.124, 3.092, 10.021], [-0.184, 1.774, 14.592], [1.317, 6.033, 9.53], [0.407, 1.832, 6.391], [3.043, 1.366, 8.109], [9.001, 9.326, 8.239], [4.945, 4.82, 6.009], [0.233, 7.231, 5.34], [9.837, 6.551, 11.312], [9.237, 6.753, 5.779], [3.092, 7.876, 9.913], [8.638, 3.799, 6.064], [2.546, 6.866, 8.764], [3.883, 5.871, 6.584], [1.753, 7.31, 5.866], [0.781, 5.906, 11.053], [1.803, 0.532, 11.952], [6.863, 0.614, 16.518], [9.83, 2.774, 5.564], [2.514, 5.866, 5.689], [5.71, 3.415, 8.037], [8.598, 9.247, 15.499], [1.106, 0.86, 14.858], [7.04, 8.724, 5.863], [8.885, 3.141, 12.356], [0.595, 9.774, 14.835], [8.46, 1.379, 8.045], [5.661, 2.727, 9.484], [6.878, 2.984, 10.474], [4.424, 7.41, 6.609], [8.225, 6.777, 11.18], [5.634, 8.903, 5.059], [7.45, 3.745, 11.805], [10.254, 2.982, 11.476], [9.16, 6.843, 7.402], [8.917, 5.226, 5.351], [3.69, 1.53, 9.582], [7.946, 7.245, 9.656], [3.354, 1.25, 6.54], [6.888, 8.104, 7.384], [0.735, 4.301, 11.545], [7.098, 3.296, 5.768], [4.581, 2.198, 6.029], [8.854, 0.055, 7.195], [0.506, 1.536, 11.614], [6.369, 9.859, 14.294], [1.863, 7.658, 7.486], [7.565, 5.295, 11.382], [6.402, 3.564, 13.013], [6.999, 9.668, 15.795], [8.114, 7.74, 5.116], [8.606, 0.86, 23.9], [6.284, 0.801, 18.605], [7.562, 4.428, 20.265], [5.797, 0.857, 23.95], [8.607, 4.362, 23.898], [7.473, 7.779, 20.303], [0.867, 2.608, 22.138], [3.362, 7.858, 23.901], [4.752, 7.898, 20.033], [-0.12, 2.566, 18.263], [1.066, 7.722, 18.675], [9.901, 9.606, 23.527], [7.766, 2.396, 18.349], [3.716, 2.592, 19.799], [3.357, 0.864, 23.896], [5.036, 6.253, 18.172], [7.234, 0.859, 22.427], [4.714, 4.34, 19.994], [3.398, 6.107, 21.941], [2.072, 9.513, 18.312], [8.613, 7.86, 23.9], [4.96, 5.87, 14.466], [7.705, 6.316, 18.168], [3.354, 4.362, 23.902], [5.796, 4.358, 23.951], [3.392, 2.615, 21.941], [6.555, 4.816, 14.597], [4.651, 6.108, 23.527], [6.197, 7.908, 18.549], [1.986, 4.36, 22.425], [9.016, 2.496, 19.883], [8.827, 6.085, 19.882], [3.687, 6.081, 19.791], [6.117, 2.609, 22.137], [9.904, 6.109, 23.522], [-0.395, 0.679, 19.789], [7.575, 9.538, 18.429], [7.53, 0.85, 20.333], [-0.474, 8.057, 19.878], [8.643, 2.607, 21.943], [0.934, 4.359, 18.552], [1.219, 0.978, 18.307], [7.234, 4.359, 22.426], [3.63, 9.634, 19.813], [8.646, 9.607, 21.943], [0.548, 4.359, 23.948], [7.764, 6.251, 14.424], [8.829, 9.646, 19.932], [0.547, 0.858, 23.954], [5.803, 7.86, 23.952], [6.12, 9.608, 22.135], [4.646, 2.609, 23.525], [6.324, 8.282, 16.35], [4.809, 0.822, 20.109], [6.122, 6.11, 22.14], [4.654, 9.607, 23.525], [0.87, 9.609, 22.138], [3.397, 9.605, 21.944], [-0.206, 6.106, 18.452], [8.647, 6.11, 21.94], [5.068, 2.396, 18.163], [1.989, 7.86, 22.427], [1.983, 0.859, 22.428], [2.283, 0.876, 20.152], [2.285, 6.119, 18.247], [0.873, 6.11, 22.133], [-0.464, 4.279, 20.028], [9.897, 2.607, 23.527], [-0.203, 4.409, 16.518], [7.239, 7.859, 22.428], [0.554, 7.857, 23.95], [2.252, 7.811, 20.297], [9.101, 6.189, 16.415], [3.442, 7.819, 16.097], [1.919, 1.143, 16.208], [2.344, 2.74, 18.315], [5.982, 7.815, 13.614], [4.972, 9.652, 18.236], [3.477, 4.325, 12.6], [7.577, 7.869, 12.111], [8.736, 10.377, 12.809], [2.199, 4.437, 20.259], [0.089, 8.016, 16.729], [4.503, 1.543, 15.475], [-0.406, 0.162, 17.153], [9.099, 2.487, 16.412], [7.311, 4.054, 16.21], [6.295, 4.317, 18.397]]}, "run_times": ["melt and quench of 2 cells with the learned potential PET-MAD, 64 runs (160 atoms): 1,997 to 6,272 s each on 4 vCPUs (AMD EPYC, Intel Xeon).", "r²SCAN relaxation in VASP, 124 runs (160 atoms): 859 to 5,820 s each on 16 vCPUs (AMD EPYC, Intel Xeon).", "HSE06 single point in VASP, 4 runs (160 atoms): 1,174 to 1,704 s each on 16 vCPUs (AMD EPYC).", "r²SCAN relaxation in VASP, with no result as it passed its time limit: 24,004 s on 16 vCPUs (AMD EPYC)."]}